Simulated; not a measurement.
{"formula": "CaNiNb2N4", "space_group": "Cmcm", "property": "relaxed structure and formation energy", "method": {"name": "r²SCAN", "program": "dft", "known_error": "On compounds other than oxides and halides in our tests, it missed measured formation enthalpies by 0.06 eV per atom and volumes by 1.6% on average. Its competing phases and elements may have used any of our builds. Put on one zero, their energies agreed within 0.13 meV per atom in nine of ten, but about one magnetic run in fifty ended in another state."}, "notes": ["A learned potential took the relaxation's first steps, and DFT finished it. No distortion of lower symmetry was looked for, except any that an order of spins or orbitals brings, so the crystal may be unstable against one.", "The hull is built from a list of measured and predicted phases of these elements, in the same method. Most of those were relaxed by a learned potential and then loosely by DFT, which in a few left the potential's cell as it was.", "In our tests the cohesive energies of 22 transition metals missed by 0.4 eV per atom on average, and a compound carries its elements' errors in proportion.", "The states at the Fermi level are averaged over about 0.1 eV.", "A label such as N1 counts that element's sites, in the structure's order.", "Our list of phases has no other structure of this formula, so none was compared."], "caution": "Some of these results are doubtful; see the notes after them.", "structure": {"cell": {"a": 3.131, "b": 10.568, "c": 10.774}, "sites": [["Ca", "4c", 0, 0.107, 0.25], ["Ni", "4c", 0, 0.8385, 0.25], ["Nb", "8f", 0, 0.3685, 0.0573], ["N", "4a", 0, 0, 0], ["N", "4c", 0, 0.4427, 0.25], ["N", "8f", 0, 0.2702, 0.6079]], "relaxed_in": "r²SCAN", "before_relaxation": {"source": "a calculated one from the Alexandria database", "space_group": "Cmcm", "cell": {"a": 3.152, "b": 10.673, "c": 10.866}, "sites": [["Ca", "4c", 0, 0.106, 0.25], ["Ni", "4c", 0, 0.8379, 0.25], ["Nb", "8f", 0, 0.3691, 0.0546], ["N", "4a", 0, 0, 0], ["N", "4c", 0, 0.442, 0.25], ["N", "8f", 0, 0.2719, 0.6095]]}}, "values": {"formation_energy_eV_per_atom": -1.041, "energy_above_hull_meV_per_atom": 53, "cohesive_energy_eV_per_atom": 5.88, "band_gap_eV": 0.0, "states_at_fermi_level_per_eV_per_atom": 0.31, "unenhanced_sommerfeld_coefficient_mJ_per_K2_per_mol_of_atoms": 0.73, "density_g_per_cm3": 6.35, "volume_Å3_per_atom": 11.14, "magnetic_order": "ferromagnetic", "kind_of_order_is_decided_in_this_method": false, "net_moment_μB_per_formula_unit": 0.12, "dimensions_of_bonding": 3, "is_polar": false, "nearest_neighbours_Å": {"Ni–N": 1.91, "Nb–N": 2.06, "Ca–N": 2.34}, "neighbours": {"Ca": "8 N (2 at 2.34, 4 at 2.55 and 2 at 2.92 Å) and 3 Ni (1 at 2.84 and 2 at 2.90 Å)", "Ni": "4 N at 1.91 Å and 4 Nb at 2.62 Å [NiN₄ tetrahedron]", "Nb": "6 N at 2.06 to 2.22 Å, 2 Ni at 2.62 Å and 5 Nb (1 at 3.04, 2 at 3.13 and 2 at 3.20 Å) [NbN₆ octahedron, angles 83 to 94°]", "N1": "4 Nb at 2.18 Å and 2 Ca at 2.92 Å", "N2": "2 Ni at 1.91 Å (110° apart), 2 Nb at 2.22 Å and 2 Ca at 2.34 Å", "N3": "1 Ni at 1.91 Å, 3 Nb (1 at 2.06 and 2 at 2.21 Å) and 2 Ca at 2.55 Å"}, "shortest_distances_of_other_pairs_Å": {"Ca–Ca": 3.13, "Ni–Ni": 3.13, "Ca–Nb": 3.46}, "lowest_mixture_of_other_formulas": [{"formula": "CaNb2N4", "space_group": "Cmcm", "share_of_atoms": 0.875, "formation_energy_eV_per_atom": -1.25, "structure_is_by_analogy": true}, {"formula": "Ni", "share_of_atoms": 0.125}], "energy_above_that_mixture_meV_per_atom": 53}, "notes_on_the_results": {"notes": ["Through its 8 N, Ca shares faces with 2 Ca, edges with 3 Ni and 10 Nb, and corners with 2 Ca, 2 Ni and 4 Nb. Through its 4 N, Ni shares edges with 3 Ca and 4 Nb, and corners with 2 Ca, 2 Ni (Ni–N–Ni 110°) and 2 Nb. Through its 6 N, Nb shares edges with 5 Ca, 2 Ni and 5 Nb, and corners with 2 Ca, 1 Ni and 3 Nb (Nb–N–Nb 139 to 180°).", "The formation energy is relative to fcc Ca, ferromagnetic fcc Ni, bcc Nb and N₂ molecules.", "The magnetic order is undecided, since the lowest states are too close to rank with confidence. DFT often gives a metal weak moments that the real one lacks, so this one's may not be real."]}, "run_times": {"relaxation_and_ground_state": ["The learned potential PET-OMat, first guess at the structure, which DFT may not use (16 atoms): 18 s on 4 vCPUs (Intel Xeon).", "r²SCAN single point, 2 runs (16 atoms): 14 s (192 k-points, light settings) and 22 s (80 k-points, spin-polarised) on 4 vCPUs (Intel Xeon).", "r²SCAN single point, 8 runs: from 8 s (16 atoms, 192 k-points, spin-polarised, light settings) to 48 s (32 atoms, 96 k-points, spin-polarised, light settings) on 16 vCPUs, summing to 3.3 min.", "r²SCAN relaxation, 2 runs (16 atoms, 240 k-points, spin-polarised, 7 steps): 33 to 36 s each on 16 vCPUs.", "r²SCAN single point with band energies (16 atoms, 576 k-points, bands at 240 k-points, spin-polarised): 38 s on 16 vCPUs (AMD EPYC).", "Together these used 85 vCPU-minutes."]}}